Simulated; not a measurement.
{"formula": "Mg4PdZn2", "space_group": "R-3m", "property": "electric field gradients and quadrupole couplings", "method": {"name": "r²SCAN", "program": "our DFT code", "known_error": "In our tests on 74 crystals, 83 quadrupole couplings of various elements lay typically 10% from the measured ones, and within 25% four times in five, though small ones can be far off."}, "notes": ["The gradients are for atoms at rest. Vzz is the tensor's principal value of largest size. A coupling is the size of eQVzz/h, for the isotope's tabulated quadrupole moment Q (Stone, IAEA, INDC(NDS)-0833, 2021). A site's number counts its element's sites in the structure's order.", "The gradient at Pd is what is left of large parts that cancel. In our repeats of gradients over 0.3 × 10²¹ V/m² that passed our other checks, our DFT code's and VASP's sizes differed by over a quarter at 3 of 36 sites of Pd and 12 of 55 of Pt."], "caution": "Some of these results are doubtful; see the notes after them.", "values": {"sites": {"Mg1": {"Vzz_1e21_V_per_m2": -1.44, "asymmetry": 0.0, "isotope": "25Mg", "quadrupole_coupling_size_MHz": 6.95, "highest_NQR_line_MHz": 2.09}, "Mg2": {"Vzz_1e21_V_per_m2": 1.55, "asymmetry": 0.0, "isotope": "25Mg", "quadrupole_coupling_size_MHz": 7.48, "highest_NQR_line_MHz": 2.24}, "Pd": {"Vzz_1e21_V_per_m2": 1.3, "asymmetry": 0.0, "isotope": "105Pd", "quadrupole_coupling_size_MHz": 20.7, "highest_NQR_line_MHz": 6.2}, "Zn": {"Vzz_1e21_V_per_m2": -0.4, "asymmetry": 0.0, "Vzz_axis": "along c (towards a neighbouring Mg)", "isotope": "67Zn", "quadrupole_coupling_size_MHz": 1.17, "highest_NQR_line_MHz": 0.351}}}, "structure": {"cell": {"a": 4.535, "c": 21.767}, "sites": [["Mg", "6c", 0, 0, 0.1266], ["Mg", "6c", 0, 0, 0.3768], ["Pd", "3a", 0, 0, 0], ["Zn", "6c", 0, 0, 0.2533]], "relaxed_in": "r²SCAN", "starting_structure": "a calculated one from the Alexandria database"}, "ground_state": {"method": "r²SCAN", "program": "our DFT code", "energy_above_hull_meV_per_atom": 72, "magnetic_order": "none"}, "notes_on_the_results": {"notes": ["At Zn, a coarser mesh of k-points changes the gradient by 11%.", "At Mg1, Mg2 and Pd, a coarser mesh of k-points may change the gradient by up to a quarter, or by 0.04 × 10²¹ V/m² where it is small."]}, "run_times": {"this_property": ["Our DFT code, r²SCAN single point with electric field gradients (7 atoms, 2,916 k-points): 14 s on 16 vCPUs (AMD EPYC).", "Our DFT code, r²SCAN single point with electric field gradients (7 atoms, 1,372 k-points): 19 s on 4 vCPUs (AMD EPYC).", "Together these used 5.0 vCPU-minutes."]}}